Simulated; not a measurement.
{"formula": "Ni3Sn4", "space_group": "C2/m", "property": "a calculation that gave no result", "of": {"calculation": "a search for hops in a learned potential", "settings": {"ion": "Ni", "by": "vacancy"}}, "method": {"name": "a search for hops in a learned potential, for the crystal as relaxed in r²SCAN", "program": "UPET 0.3.1, and the DFT code"}, "notes": ["The remaining notes are on the crystal's structure and ground state.", "r²SCAN puts grey tin, the reference for Sn, about 0.1 eV per atom too far below white tin, the metal (against the real difference in Mehl et al., arXiv:2010.07168). So a metal's formation energy can be about 0.1 eV too high for each Sn atom, as our fit to measured intermetallics also finds, with a wide scatter. That changes its energy above the hull only where elemental Sn is a competing phase."], "structure": {"cell": {"a": 12.181, "b": 4.06, "c": 5.2, "beta": 105.09}, "sites": [["Ni", "2a", 0, 0, 0], ["Ni", "4i", 0.2154, 0, 0.3362], ["Sn", "4i", 0.1722, 0, 0.8126], ["Sn", "4i", 0.4274, 0, 0.6864]], "relaxed_in": "r²SCAN", "starting_structure": "a measured one from the Crystallography Open Database"}, "ground_state": {"method": "r²SCAN", "program": "dft", "energy_above_hull_meV_per_atom": 7, "magnetic_order": "none"}, "notes_on_the_results": {"notes": ["No barrier is given for Ni by vacancies in all three directions, since the lowest path that was found between Ni's own sites needs a hop of 5.20 Å, while Sn's lie 2.53 Å from them, so that a cycle of jumps through those, which isn't tried, may be lower. So DFT had no sound path to calculate. The search ran in the learned potential PET-MAD, in a supercell of 56 atoms that repeats every 9.6 Å, with the crystal's lattice held. The vacancy and its saddles were then relaxed again in a cell of 280 atoms (16.6 Å), whose energies are given. The vacancy is lowest at Ni2. It is 0.26 eV higher at Ni1. Energies are counted from the vacancy's lowest form. The vacancy's lowest hops are one from Ni2 to Ni2, of 2.64 Å, with its saddle at 1.16 eV; one from Ni2 to Ni1, of 2.75 Å in the ac plane, at 1.62 eV; one from Ni1 to Ni1, of 5.20 Å along c, at 2.05 eV; one from Ni2 to Ni2, of 5.92 Å in the ac plane, at 2.10 eV; one from Ni2 to Ni1, of 4.85 Å in the ac plane, at 2.12 eV. Of 11 candidate hops, all were followed to a saddle. As the potential relaxes them, without DFT, the hops that it followed to a saddle cross the crystal in all three directions at 2.05 eV, which fails a check and may be far off. That figure doesn't count as a value. Every barrier, place, length and energy here, but the perfect crystal's, comes from structures that the learned potential relaxed and DFT didn't. In the supercell the potential has 1.20 eV for the saddle that limits its own easiest path, and on the same structures, with no atom moved, a second potential, PET-OMat, has 1.15 eV."]}, "run_times": {"this_calculation": ["The learned potential PET-MAD, relaxations and nudged elastic bands for a vacancy's hops (55 atoms, at least 11 paths, minima and saddles relaxed again with 279 atoms): 31 min on 16 vCPUs (AMD EPYC)."]}}